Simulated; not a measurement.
{"formula": "TiRh", "space_group": "P4/mmm", "property": "sound speeds, the Debye temperature, and rough estimates of the thermal conductivity", "method": {"name": "Christoffel's equation for sound, starting from the crystal as relaxed in vdW-DF3-opt2", "program": "VASP 6.6.1", "run_in": "vdW-DF3-opt2", "by_quantity": ["Debye temperature, longitudinal speed of sound, transverse speed of sound: vdW-DF3-opt2, from the elastic constants"], "in_general": "The elastic constants, from strained cells in the ground state's own method, give the speeds and the Debye temperature. Cahill's model gives the conductivity of a glass, and Slack's formula a rough one for the crystal, with no scattering calculated and the anharmonicity guessed from Poisson's ratio. In our test on 51 measured crystals, with r²SCAN's elastic constants, Slack's was typically off by a factor of 2.6, either way. The ground state's own program gives the stresses. Our own scripts fit the elastic constants to them, and apply the published formulas."}, "values": {"longitudinal_sound_speed_of_a_polycrystal_in_km/s": 5.62, "shear_sound_speed_of_a_polycrystal_in_km/s": 2.44, "Debye_mean_of_the_sound_speeds_in_km/s": 2.75, "highest_sound_speed_in_any_direction_in_km/s": 5.7, "lowest_sound_speed_in_any_direction_in_km/s": 2.33, "acoustic_impedance_of_a_polycrystal_in_MRayl": 48.1, "Debye_temperature_from_the_elastic_constants_in_K": 335, "least_lattice_thermal_conductivity_at_300_K_by_Cahill's_model_in_W/(m_K)": 0.86, "lattice_thermal_conductivity_at_300_K_by_Slack's_formula_in_W/(m_K)": null}, "structure": {"cell": {"a": 2.938, "c": 3.392}, "sites": [["Ti", "1a", 0, 0, 0], ["Rh", "1d", 0.5, 0.5, 0.5]], "relaxed_in": "vdW-DF3-opt2", "starting_structure": "a calculated one from the Materials Project"}, "notes_on_the_results": {"notes": ["Sound, from the elastic constants by VASP's vdW-DF3-opt2: in a polycrystal 5.62 km/s lengthwise and 2.44 in shear, from a bulk modulus of 202 GPa, a shear modulus of 50.8 GPa and a density of 8.55 g/cm³. Its acoustic impedance is 48.1 MRayl.", "The three waves' speeds in km/s are 5.70, 2.41 and 2.34 along a; 5.62, 2.41 and 2.41 along c. Over all directions they range from 2.33 to 5.70.", "Debye temperature: 335 K, from a mean speed of 2.75 km/s, which is over the single crystal's directions and weights the slowest waves most.", "Cahill's model gives 0.86 W/(m K) at 300 K for the conductivity that its lattice would have as a glass, which is roughly the least that it could have.", "In vdW-DF3-opt2 it is a metal, whose electrons carry and scatter heat, so Slack's estimate is left out."]}, "run_times": {"this_calculation": ["The learned potential PET-OMat, finite-difference Hessian to precondition DFT's relaxation, 4 runs (2 atoms): 1 s each on 4 vCPUs (AMD EPYC), summing to 4 s.", "VASP, vdW-DF3-opt2 relaxation in a fixed cell for the elastic constants, 4 runs (2 atoms, 18,816 k-points, 1 step): 4.4 to 22 min each on 16 vCPUs (Intel Xeon), summing to 55 min.", "Together these used 15 vCPU-hours."]}}